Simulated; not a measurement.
{"formula": "Nb2WFe5B2", "space_group": "P4/mbm", "property": "magnetic ground state among collinear orders", "method": {"name": "r²SCAN", "program": "dft", "known_error": "On metals of V to Ni other than oxides and halides in our tests, it told rightly whether a magnet has a net moment or is an antiferromagnet in 82 of 96, made strong magnets' net moments 14% too large on average, and gave moments to 13 of 22 that have no magnetic order. Its competing phases and elements may have used any of our builds. Put on one zero, their energies agreed within 0.13 meV per atom in nine of ten, but about one magnetic run in fifty ended in another state."}, "notes": ["The moments are spins alone, and a site's is that within a sphere whose radius is about 0.4 of its atom's shortest bond.", "A label such as Fe1 counts that element's sites, in the structure's order.", "The values with spin–orbit coupling rest on a further run, with no atom moved and the spins started along c. All the others leave it out.", "r²SCAN puts the magnetic metals Cr, Fe and Co too low in energy beside many of their compounds, so one that has been made can seem unstable, most of all where that element is among its competing phases.", "Plain r²SCAN's moments in the antiferromagnetic metals that we tested were about right where the measured ones are large, but 1 to 2 μB too high where those are about 2 μB or less. Plain r²SCAN also gives moments, small or large, to many metals that have no magnetic order."], "caution": "Some of these results are doubtful; see the notes after them.", "values": {"magnetic_order": "antiferromagnetic", "kind_of_order_is_decided_in_this_method": false, "net_moment_μB_per_formula_unit": 0.0, "site_moments_μB": {"Fe1": [0.9, -0.9], "Fe2": [1.39, -1.39, 1.3, -1.3, 1.17, -1.17]}, "with_spin_orbit": {"sizes_of_spin_moments_μB": {"Fe": {"from": 0.9, "to": 1.4}}}, "without_it_on_the_same_k_points": {"sizes_of_spin_moments_μB": {"Fe": {"from": 0.9, "to": 1.4}}}, "list_of_orders": [{"order": "the ground state's order (spins opposed in half of the Fe1–Fe2 pairs at 2.50 Å, half of the Fe2–Fe2 pairs at 2.82 Å and all at 4.28 Å)", "energy_meV_per_magnetic_atom": -77}, {"order": "spins opposed in half of the Fe1–Fe2 pairs at 2.50 Å, all of the Fe2–Fe2 pairs at 2.82 Å and all at 4.28 Å", "energy_meV_per_magnetic_atom": -76}, {"order": "spins opposed in half of the Fe1–Fe2 pairs at 2.50 Å, half of the Fe2–Fe2 pairs at 2.82 Å and none at 4.28 Å", "energy_meV_per_magnetic_atom": -71}, {"order": "spins opposed in all of the Fe1–Fe2 pairs at 2.50 Å, all of the Fe2–Fe2 pairs at 2.82 Å and none at 4.28 Å", "energy_meV_per_magnetic_atom": -62}, {"order": "parallel spins (0.3 to 0.6 μB on Fe)", "energy_meV_per_magnetic_atom": 0}]}, "structure": {"cell": {"a": 8.677, "c": 3.019}, "sites": [["Nb", "4g", 0.1755, 0.6755, 0], ["W", "2a", 0, 0, 0], ["Fe", "2c", 0, 0.5, 0.5], ["Fe", "8j", 0.0683, 0.2197, 0.5], ["B", "4g", 0.3816, 0.8816, 0]], "relaxed_in": "r²SCAN", "starting_structure": "a calculated one from the Alexandria database"}, "ground_state": {"method": "r²SCAN", "program": "dft", "energy_above_hull_meV_per_atom": 186}, "notes_on_the_results": {"notes": ["By their coarse meshes of k-points, the list's energies can be several meV off.", "The magnetic order is undecided, since the lowest states are too close to rank with confidence. One of them has a net moment of 0.4 μB per formula unit, and the values are for another. Spins are opposed in half of the Fe1–Fe2 pairs at 2.50 Å and in all of the Fe2–Fe2 pairs at 2.60 Å.", "This is the lowest state found from 94 collinear starts. The list's distances and energies, per Fe, are from rougher runs with fewer k-points, on one structure close to the final one. With the two compared states relaxed and with the full k-points, this state lies 70 meV per Fe below parallel spins. The list leaves out further states, from −65 up.", "In its magnetic order, a distortion strains the crystal by up to 0.3% and shifts atoms by up to 0.01 Å, which is averaged out in the structure that is given."]}}